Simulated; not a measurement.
{"formula": "Ge5Si11", "space_group": "P1", "property": "surface energy and band edges", "of": {"face": "(0 0 1)", "terminations": ["Ge, with Si at 0.13 Å, Ge at 0.61 Å and Ge at 0.80 Å beneath it as cut", "Si, with Ge at 0.11 Å, Si at 0.65 Å and Ge at 0.82 Å beneath it as cut"]}, "method": {"name": "r²SCAN on a slab, with HSE06 for the band edges that are marked so", "program": "dft", "known_error": "In our tests on ten faces, ionisation energies were on average 0.4 eV off in HSE06 and 0.8 in r²SCAN, and up to 1.1 and 1.7 too low (MgO), and seven faces' affinities 0.3 and 0.4 eV off on average, and up to 0.9 and 1.2; the surface energy is untested."}, "notes": ["The band edges given are the crystal's own.", "The surface stress is rough: in our test on one face of a metal, it went from 0.8 to 1.9 N/m with the mesh and the thickness.", "The cut breaks 6.1 Ge–Si (2.39 to 2.40 Å), 3.0 Ge–Ge (2.44 to 2.45 Å) and 1.5 Si–Si (2.35 Å) bonds per nm², for the two new faces together.", "The slab's two sides differ, so its energy and stress are their means, and any pair of numbers is in the order of the terminations.", "The slab is bare and stoichiometric. A learned potential (PET-OMat) chose its cut and starting positions, from which r²SCAN relaxed it, with its middle held. A reconstruction may have been missed."], "caution": "Some of these results are doubtful; see the notes after them.", "values": {"mean_surface_energy_J_per_m2": 1.48, "ionisation_energy_eV": [4.79, 4.85], "electron_affinity_eV": [4.05, 4.11], "ionisation_energy_hse06_eV": [4.91, 4.99], "electron_affinity_hse06_eV": [3.84, 3.91], "work_function_eV": [4.45, 4.51], "mean_tensile_surface_stress_averaged_over_directions_N_per_m": 1.7, "outer_atoms_move_out_from_slab_middle_A": [{"Ge": -0.03}, {"Si": -0.08}]}, "structure": {"cell": {"a": 6.746, "b": 10.303, "c": 10.304, "alpha": 81.78, "beta": 83.73, "gamma": 70.9}, "sites": [["Ge", "1a", 0, 0, 0], ["Ge", "1a", 0.0012, 0.2508, 0.2502], ["Ge", "1a", 0.0026, 0.8747, 0.3741], ["Ge", "1a", 0.3693, 0.6746, 0.7389], ["Ge", "1a", 0.3714, 0.4253, 0.4812], ["Ge", "1a", 0.3719, 0.0438, 0.6136], ["Ge", "1a", 0.4946, 0.4347, 0.6924], ["Ge", "1a", 0.5025, 0.1852, 0.4356], ["Ge", "1a", 0.8723, 0.7317, 0.5513], ["Ge", "1a", 0.8784, 0.3564, 0.674], ["Si", "1a", 0.0007, 0.6251, 0.1264], ["Si", "1a", 0.0001, 0.375, 0.8794], ["Si", "1a", 0.3711, 0.2931, 0.8656], ["Si", "1a", 0.3738, 0.547, 0.1103], ["Si", "1a", 0.3793, 0.17, 0.2312], ["Si", "1a", 0.3799, 0.7965, 0.3584], ["Si", "1a", 0.379, 0.9192, 0.9876], ["Si", "1a", 0.4967, 0.8105, 0.562], ["Si", "1a", 0.4994, 0.3132, 0.0637], ["Si", "1a", 0.4984, 0.0608, 0.8182], ["Si", "1a", 0.5018, 0.9369, 0.188], ["Si", "1a", 0.502, 0.5654, 0.3093], ["Si", "1a", 0.5016, 0.6868, 0.9424], ["Si", "1a", 0.8707, 0.2367, 0.0467], ["Si", "1a", 0.8692, 0.9836, 0.7971], ["Si", "1a", 0.8729, 0.8577, 0.1716], ["Si", "1a", 0.8732, 0.4874, 0.2966], ["Si", "1a", 0.874, 0.608, 0.9261], ["Si", "1a", 0.878, 0.1089, 0.4239], ["Si", "1a", 0.9922, 0.7503, 0.7564], ["Si", "1a", 0.9958, 0.4991, 0.4983], ["Si", "1a", 0.9956, 0.1209, 0.6269]], "relaxed_in": "r²SCAN", "starting_structure": "a calculated one from the Open Quantum Materials Database", "slab": {"atoms": 96, "thickness_A": 30.5, "surface_cell": {"a": 6.75, "b": 10.3, "gamma": 109.1}}}, "ground_state": {"method": "r²SCAN", "program": "dft", "energy_above_hull_meV_per_atom": 7, "magnetic_order": "none"}, "notes_on_the_results": {"notes": ["The slab has no gap, because its faces have states of their own or charge passes between them. Moments or a larger reconstruction could open a gap and lower the energy.", "Broken Ge–Si, Ge–Ge and Si–Si bonds may be left dangling, and a face that rebonds can have a far lower energy and other band edges.", "HSE06 was run on a mesh that is coarse for a slab with no gap, so its band edges are less sure.", "Another cut of this face gives 1.43 J/m², as the mean of its two sides.", "The remaining notes are on the crystal's structure and ground state.", "At its size, the gap in r²SCAN is typically 20 to 40% too narrow, by our tests, and can be under half the real one."]}, "run_times": {"this_property": ["The learned potential PET-OMat, first guess at the structure, which DFT may not use (32 atoms): 9 s on 4 vCPUs (Intel Xeon).", "The learned potential PET-OMat, screening and relaxations of candidate slabs, 5 runs: from 1.9 min (at most 128 atoms, 1 face) to 11 min (at most 128 atoms, 15 faces) on 16 vCPUs (AMD EPYC), summing to 24 min.", "r²SCAN single point, 30 runs: from 21 s (64 atoms, 6 k-points, cell with vacuum) to 19 min (192 atoms, 30 k-points, cell with vacuum) on 16 vCPUs, summing to 2.2 h.", "r²SCAN single point, 3 runs: from 5 s (64 atoms, 36 k-points) to 7 s (64 atoms, 54 k-points, cell with vacuum) on one H100 GPU, summing to 18 s.", "r²SCAN relaxation in a fixed cell, 13 runs (cell with vacuum): from 80 s (64 atoms, 12 k-points, 7 steps) to 12 min (192 atoms, 12 k-points, 6 steps) on 16 vCPUs, summing to 63 min.", "r²SCAN relaxation in a fixed cell (128 atoms, 6 k-points, cell with vacuum, 7 steps): 9 s on one H100 GPU.", "HSE06 single point with band energies (32 atoms, 16 k-points, bands at 7 k-points): 60 s on 32 vCPUs (AMD EPYC).", "r²SCAN single point with band energies, 3 runs: from 12 s (32 atoms, 32 k-points, bands at 1 k-point) to 12 min (192 atoms, 9 k-points, bands at 14 k-points, cell with vacuum) on 16 vCPUs (AMD EPYC), summing to 12 min.", "HSE06 single point, 2 runs (128 atoms, cell with vacuum): 72 min (4 k-points) and 2.3 h (3 k-points) on 32 vCPUs.", "HSE06 single point, 3 runs (64 atoms, 6 k-points, cell with vacuum): 35 to 39 min each on 16 vCPUs (AMD EPYC), summing to 1.8 h.", "Together these used 203 vCPU-hours and 27 s of an H100.", "These runs were for 5 cuts of its faces together."]}}